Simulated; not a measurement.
{"property": "formation energy and charge levels of a defect in a 2D semiconductor or insulator", "host": "monolayer MoS₂ (2H)", "formula": "MoS2", "defect": "Sn on a site of Mo beside a vacancy on a site of S", "symbol": "Sn_Mo–v_S", "series": ["Atoms on a site of Mo, beside a vacancy on a site of S, in monolayer MoS₂, with what is put in changing", "Monolayers with Sn on the site of a cation beside a vacancy on the site of an anion, with the host changing"], "method": "Plane-wave PAW DFT in our DFT code, on a free-standing monolayer that repeats only in its plane, with no symmetry and no vibrations. r²SCAN+rVV10 made 80 rough relaxations in a cell of 48 sites at one k-point, from different sites, remade bonds, random moves and net spins, and from the lowest neutral shapes among 120 relaxations in the learned potential PET-MAD and in another. r²SCAN+rVV10 relaxed the lowest few at each charge in the main cell of 108 sites at Γ, and HSE06, which has no dispersion here, relaxed the lowest few of those, and each charge's shape at the next. r²SCAN+rVV10 also tried HSE06's lowest. rev-vdW-DF2 relaxed only r²SCAN+rVV10's lowest, or failing that HSE06's. Each of these three functionals has its own lattice, which is held. Forces were brought under 0.025 eV/Å. The charges from −2 to +2 were tried. The screened hybrid is a single point on HSE06's structure. It is r²SCAN with a share of exact exchange that follows the sheet's calculated screening, from 6% at short range to 100% at long range. Spin–orbit coupling is only in the values that name it, which are single points with any moment along the normal. Each listed charge's lowest state in the main cell was tested by our DFT code's search for lower electronic states. A charged cell is corrected to a lone defect by our own form of the dielectric-slab correction (after Komsa and others, Phys. Rev. X 4, 031044), with r²SCAN+rVV10's static polarisabilities and the far atoms' potentials.", "lab_check_and_known_error": "This kind missed its lab check for levels, sites and ionisation energies, and passed it for the type of doping. The levels were measured by tunnelling in Mo and W dichalcogenides on substrates, while these sheets are free, and are themselves uncertain by 0.1 to 0.35 eV. With spin–orbit shifts added, HSE06's one-electron levels missed 21 measured depths by 0.30 eV on average (14% of the gap, against a mark of 10%), mostly by being shallower, and ordered 87% of clearly different pairs rightly. Its charge transition levels missed 12 by 0.29 eV (15%), the screened hybrid's by 0.27 (14%), and both ordered only 55% rightly. HSE06 had the measured type of doping in 24 of 26 cases, and the site, shape or spin in 10 of 14, some of them measured on thicker crystals, and two hosts' ionisation energies missed by 3% on average. Before doubtful measurements were set aside those were 25 of 29, 10 of 15 and, for three hosts, 6%. No formation energy was checked against a measurement. In r²SCAN+rVV10, and mostly in Mo and W dichalcogenides, a cell about twice as large moved formation energies and levels by 0.02 eV on average (under 1% of the mean energy or gap), though a shallow carrier's can move by 0.2. In that functional VASP repeated 49 formation energies to 0.02 eV on average (0.7% of their mean size), and 99 levels to under 0.01 eV (0.3% of the gap). In 59 cases from across this kind, a search with three times the starts found an HSE06 state that was over 0.1 eV lower (4% of a typical gap) at 10 of 195 charges, by up to 0.85 eV, though at none in a Mo or W dichalcogenide.", "definitions": "A defect counts as named while its guests stay near their sites and no other atom leaves its own by most of a bond. Other defects of the same atoms, such as swaps, weren't searched in full. Charge transition levels are thermodynamic, between the lowest shapes and spins found at each charge, and include the weakly screened energy of charging a sheet in vacuum. Of the band gaps, only the screened hybrid's and G₀W₀'s have that energy too, so a level just beyond another method's edge (a negative depth) can be inside a free sheet's gap. The screened hybrid's depths can be a few tenths of an eV too large, as its gap is mostly wider than G₀W₀'s and lacks spin–orbit coupling. A substrate or a dielectric would narrow the gap, and make donors and acceptors shallower. A carrier spreads over the cell if its mean weight on the outer half of the atoms is over 60% of that on all. A charge that is only such a carrier isn't counted, and a method that doesn't hold a charge has no value for its levels. A defect that is positive at mid-gap acts as a donor, and one that is negative as an acceptor, while a neutral one may still be a deep trap. There two charges are given where a level lies within 0.1 eV, and a neutral defect's spread carrier counts as given up. The screening length is 2π times the in-plane polarisability. One-electron levels are Kohn–Sham eigenvalues above that method's valence band, aligned by the far atoms with no charge correction. They're among the ten bands on either side of the last filled one, less those that spread over the cell. Without spin or spin–orbit coupling each holds two electrons. HSE06's solid reservoirs have r²SCAN+rVV10's cells, which are scaled to its own minimum unless they hold layers, chains or molecules. In a limit that is rich in one of the host's elements, the monolayer sets the other's, and no further compound is considered. A method in which the monolayer is unstable against its elements has no such limits. Heights count from the bent sheet, and nearest atoms are in Å from the defect's middle, with z along the normal. Moments are Hirshfeld's. A small v is a vacancy.", "notes": ["Sn_Mo–v_S(+1) has opposed moments in HSE06, which favours them, so it may be a broken-symmetry stand-in for the true spin state. Its largest moment is 0.4 μB there, and 0.3 in r²SCAN+rVV10.", "Sn_Mo–v_S(0) has another spin within 0.05 eV in HSE06, so its spin is undecided.", "Sn_Mo–v_S(0) has opposed moments in HSE06, which favours them, so it may be a broken-symmetry stand-in for the true spin state. Its largest moment is 0.5 μB there, and 0.4 in r²SCAN+rVV10.", "In r²SCAN+rVV10 the level to the charge +2 lies well inside the valence band, and isn't listed.", "In HSE06 the charge -2 is stable over less than 0.15 eV, which is within the method's error."], "host_values": {"lattice_constants_Å": {"HSE06": [3.15], "r²SCAN+rVV10": [3.172], "rev-vdW-DF2": [3.17]}, "bonds_in_HSE06_Å": {"Mo–S": [2.39]}, "band_gap_eV": {"HSE06": 2.22, "screened hybrid": 2.75, "r²SCAN+rVV10": 1.77, "rev-vdW-DF2": 1.73, "r²SCAN+rVV10 with spin–orbit coupling": 1.73, "G₀W₀ from r²SCAN, on HSE06's structure": 2.49}, "valence_band_from_the_vacuum_eV": {"HSE06": -6.38, "screened hybrid": -6.66, "r²SCAN+rVV10": -6.16, "rev-vdW-DF2": -6.16, "r²SCAN+rVV10 with spin–orbit coupling": -6.12}, "static_screening_length_in_r²SCAN+rVV10_Å": 42.2, "formation_energy_eV_per_formula_unit": {"HSE06": -2.92, "r²SCAN+rVV10": -2.78, "rev-vdW-DF2": -2.68}}, "formation_energy_when_neutral_eV": {"from α-Sn, bcc Mo and α-S": {"HSE06": 7.41, "r²SCAN+rVV10": 7.06, "rev-vdW-DF2": 6.9}, "on the two limits": "They are lower bounds, since a guest's own compounds with the host's elements may form first, which can raise them by several eV.", "Mo-rich, with Sn from α-Sn": {"HSE06": 5.95, "r²SCAN+rVV10": 5.67, "rev-vdW-DF2": 5.56}, "S-rich, with Sn from α-Sn": {"HSE06": 4.49, "r²SCAN+rVV10": 4.29, "rev-vdW-DF2": 4.23}}, "energy_to_part_it_into_its_two_neutral_defects_eV": {"HSE06": 1.19, "r²SCAN+rVV10": 1.16, "rev-vdW-DF2": 1.29}, "charge_with_the_Fermi_level_at_mid_gap": {"HSE06": "0 or -1", "screened hybrid": "0 or -1", "r²SCAN+rVV10": "0 or -1", "rev-vdW-DF2": "0 or -1"}, "charges_stable_within_the_gap": {"HSE06": [1, 0, -1, -2], "screened hybrid": [1, 0, -1, -2]}, "charge_transition_levels": [{"transition": "(+1/0)", "from_the_vacuum_eV": {"HSE06": -6.09, "screened hybrid": -6.08, "r²SCAN+rVV10": -6.07, "rev-vdW-DF2": -6.1, "r²SCAN+rVV10 with spin–orbit coupling": -6.07}, "above_the_valence_band_eV": {"HSE06": 0.29, "screened hybrid": 0.58, "r²SCAN+rVV10": 0.09, "rev-vdW-DF2": 0.06, "r²SCAN+rVV10 with spin–orbit coupling": 0.05}, "below_the_conduction_band_eV": {"HSE06": 1.93, "screened hybrid": 2.18, "r²SCAN+rVV10": 1.68, "rev-vdW-DF2": 1.67, "r²SCAN+rVV10 with spin–orbit coupling": 1.68}}, {"transition": "(0/-1)", "from_the_vacuum_eV": {"HSE06": -5.19, "screened hybrid": -5.19, "r²SCAN+rVV10": -5.19, "rev-vdW-DF2": -5.2, "r²SCAN+rVV10 with spin–orbit coupling": -5.19}, "above_the_valence_band_eV": {"HSE06": 1.18, "screened hybrid": 1.47, "r²SCAN+rVV10": 0.97, "rev-vdW-DF2": 0.96, "r²SCAN+rVV10 with spin–orbit coupling": 0.94}, "below_the_conduction_band_eV": {"HSE06": 1.04, "screened hybrid": 1.28, "r²SCAN+rVV10": 0.8, "rev-vdW-DF2": 0.77, "r²SCAN+rVV10 with spin–orbit coupling": 0.79}}, {"transition": "(-1/-2)", "from_the_vacuum_eV": {"HSE06": -4.18, "screened hybrid": -4.17, "r²SCAN+rVV10": -4.19, "rev-vdW-DF2": -4.25, "r²SCAN+rVV10 with spin–orbit coupling": -4.19}, "above_the_valence_band_eV": {"HSE06": 2.2, "screened hybrid": 2.49, "r²SCAN+rVV10": 1.97, "rev-vdW-DF2": 1.91, "r²SCAN+rVV10 with spin–orbit coupling": 1.94}, "below_the_conduction_band_eV": {"HSE06": 0.03, "screened hybrid": 0.26, "r²SCAN+rVV10": -0.2, "rev-vdW-DF2": -0.19, "r²SCAN+rVV10 with spin–orbit coupling": -0.21}}], "agreement_of_the_methods": "HSE06, r²SCAN+rVV10 and rev-vdW-DF2 agree on the sign of the formation energy from the elements, and span 0.51 eV, or 7% of the largest. HSE06, screened hybrid, r²SCAN+rVV10 and rev-vdW-DF2 agree on its charge at mid-gap, though a level lies close to there. From the vacuum, the 4 functionals' (+1/0) levels span 0.03 eV, or 1% of HSE06's gap. From the vacuum, the 4 functionals' (0/-1) levels span 0.01 eV, or 0% of HSE06's gap. From the vacuum, the 4 functionals' (-1/-2) levels span 0.08 eV, or 4% of HSE06's gap.", "states": [{"charge": 1, "method": "HSE06", "net_spin_μB": 1, "structure": "One Sn lies 0.19 Å along the normal and 0.26 Å sideways from a site of Mo, with 5 S at 2.54 (×2), 2.60 (×2) and 2.71 Å and 6 Mo at 3.00 (×2), 3.24 (×2) and 3.44 (×2) Å. A site of S is empty, and around it Mo–Mo is 3.07 Å, against 3.15 Å in the perfect sheet. The two sites are 2.39 Å apart.", "largest_moments_μB": ["Mo 0.36", "Mo 0.36", "Mo -0.34", "Mo -0.34", "Mo 0.27", "Mo 0.26", "S 0.19"], "Bader_charges_e": ["Sn +1.17"], "one_electron_levels_in_the_gap_eV": {"HSE06": ["0.10: up, filled, 66% on Mo, 32% on S", "1.06: up, empty, 69% on Mo, 26% on S", "1.57: up, empty, 53% on Mo, 39% on S, 9% on Sn", "1.70: up, empty, 72% on Mo, 25% on S", "2.14: up, empty, 71% on Mo, 27% on S", "1.00 (×2): down, empty, 57% on Mo, 38% on S", "1.78: down, empty, 48% on Mo, 39% on S, 12% on Sn", "1.83: down, empty, 73% on Mo, 25% on S"], "r²SCAN+rVV10 with spin–orbit coupling": ["0.08: filled", "0.53 (×2): empty", "0.56: empty", "1.12: empty", "1.18: empty", "1.27 (×2): empty", "1.65: empty"]}, "charge_correction_eV": 0.74, "nearest_atoms": ["Sn 0.00 -0.78 0.14", "S -1.61 -1.98 -1.52", "S 1.61 -1.98 -1.52", "S 1.69 -1.99 1.60", "S -1.70 -1.98 1.60", "Mo 1.54 1.77 -0.21", "Mo -1.54 1.77 -0.22", "S 0.00 1.03 -1.88", "S 3.04 0.82 1.44", "S -3.05 0.82 1.44", "S -1.52 3.46 1.44", "S 1.52 3.46 1.44", "Mo 3.22 -1.04 -0.03", "Mo -1.63 -3.81 0.04", "Mo 1.63 -3.81 0.04", "Mo -3.22 -1.04 -0.04"], "next_states_found": [{"higher_by_eV": {"HSE06": 0.07}, "net_spin_μB": 3, "structure": "One Sn lies 0.29 Å along the normal and 0.28 Å sideways from a site of Mo, with 5 S at 2.52 (×2), 2.64 (×2) and 2.75 Å and 6 Mo at 2.98 (×2), 3.25 (×2) and 3.48 (×2) Å. A site of S is empty, and around it Mo–Mo is 3.07 Å, against 3.15 Å in the perfect sheet. The two sites are 2.39 Å apart."}]}, {"charge": 0, "method": "HSE06", "net_spin_μB": 0, "structure": "One Sn lies 0.13 Å along the normal and 0.31 Å sideways from a site of Mo, with 5 S at 2.54, 2.56, 2.60, 2.64 and 2.66 Å and 5 Mo at 2.89, 3.00, 3.12, 3.32 and 3.44 Å. A site of S is empty, and around it Mo–Mo is 3.09 Å, against 3.15 Å in the perfect sheet. The two sites are 2.39 Å apart.", "largest_moments_μB": ["Mo -0.46", "Mo 0.45", "Mo 0.27", "Mo -0.25", "Mo -0.12", "S 0.08", "S 0.05"], "Bader_charges_e": ["Sn +1.18"], "one_electron_levels_in_the_gap_eV": {"HSE06": ["0.11: up, filled, 52% on Mo, 45% on S", "0.36: up, filled, 60% on Mo, 37% on S", "1.24: up, empty, 69% on Mo, 26% on S, 5% on Sn", "1.79: up, empty, 60% on Mo, 33% on S, 6% on Sn", "1.99: up, empty, 64% on Mo, 31% on S, 5% on Sn", "0.15: down, filled, 68% on Mo, 30% on S", "0.33: down, filled, 55% on Mo, 40% on S, 5% on Sn", "1.18: down, empty, 59% on Mo, 37% on S", "1.93: down, empty, 67% on Mo, 28% on S, 5% on Sn", "1.99: down, empty, 57% on Mo, 35% on S, 9% on Sn"], "r²SCAN+rVV10 with spin–orbit coupling": ["0.11 (×2): filled", "0.31 (×2): filled", "0.70: empty", "0.74: empty", "1.31: empty", "1.38: empty", "1.44: empty", "1.48: empty"]}, "nearest_atoms": ["Sn 0.05 -0.76 0.07", "S -1.66 -2.01 -1.54", "S 1.57 -2.02 -1.55", "S -1.70 -1.98 1.55", "Mo 1.51 1.72 -0.17", "S 1.63 -2.03 1.60", "Mo -1.58 1.75 -0.23", "S -0.05 1.00 -1.90", "S -3.08 0.79 1.42", "S 3.02 0.81 1.47", "S -1.56 3.44 1.44", "S 1.48 3.44 1.46", "Mo 3.15 -1.01 -0.03", "Mo -3.26 -1.06 -0.06", "Mo 1.60 -3.83 0.03", "Mo -1.69 -3.83 0.02"], "next_states_found": [{"higher_by_eV": {"HSE06": 0.02}, "net_spin_μB": 2, "structure": "One Sn lies 0.14 Å along the normal and 0.31 Å sideways from a site of Mo, with 5 S at 2.55, 2.58 (×2) and 2.65 (×2) Å and 5 Mo at 2.89, 2.99, 3.13, 3.30 and 3.46 Å. A site of S is empty, and around it Mo–Mo is 3.08 Å, against 3.15 Å in the perfect sheet. The two sites are 2.39 Å apart."}, {"higher_by_eV": {"HSE06": 0.16}, "net_spin_μB": 0, "structure": "One Sn lies 0.40 Å along the normal and 0.44 Å sideways from a site of Mo, with 4 S at 2.49, 2.51, 2.56 and 2.74 Å and 5 Mo at 2.85, 2.97, 3.05, 3.41 and 3.48 Å. From it, that site's other neighbours are 1 S at 3.04 Å. A site of S is empty, and around it Mo–Mo is 3.11 Å, against 3.15 Å in the perfect sheet. The two sites are 2.39 Å apart."}]}, {"charge": -1, "method": "HSE06", "net_spin_μB": 1, "structure": "One Sn lies 0.06 Å along the normal and 0.31 Å sideways from a site of Mo, with 5 S at 2.59 Å and 6 Mo at 2.91 (×2), 3.21 (×2) and 3.50 (×2) Å. A site of S is empty, and around it Mo–Mo is 3.10 Å, against 3.15 Å in the perfect sheet. The two sites are 2.38 Å apart.", "largest_moments_μB": ["Mo 0.39", "Mo 0.39"], "Bader_charges_e": ["Sn +1.21"], "one_electron_levels_in_the_gap_eV": {"HSE06": ["0.08: up, filled, 52% on S, 42% on Mo, 6% on Sn", "0.22: up, filled, 67% on Mo, 31% on S", "0.52 (×2): up, filled, 57% on Mo, 39% on S", "2.06: up, empty, 75% on Mo, 23% on S", "2.14: up, empty, 55% on Mo, 36% on S, 8% on Sn", "0.11: down, filled, 47% on S, 46% on Mo, 7% on Sn", "0.38: down, filled, 50% on S, 46% on Mo", "0.57: down, filled, 58% on Mo, 39% on S", "1.43: down, empty, 69% on Mo, 26% on S, 5% on Sn", "2.12: down, empty, 74% on Mo, 23% on S", "2.20: down, empty, 55% on Mo, 38% on S, 7% on Sn"], "r²SCAN+rVV10 with spin–orbit coupling": ["0.05: filled", "0.09: filled", "0.20: filled", "0.35: filled", "0.46: filled", "0.52 (×2): filled", "0.95: empty", "1.52: empty", "1.56: empty", "1.63: empty", "1.68: empty"]}, "charge_correction_eV": 0.78, "nearest_atoms": ["Sn 0.00 -0.75 -0.01", "S 1.64 -2.01 1.55", "S -1.64 -2.01 1.55", "S 1.62 -2.04 -1.57", "S -1.62 -2.04 -1.57", "Mo -1.55 1.70 -0.19", "Mo 1.55 1.70 -0.19", "S 0.00 0.98 -1.93", "S 3.05 0.79 1.46", "S -3.05 0.79 1.46", "S -1.52 3.42 1.45", "S 1.52 3.42 1.45", "Mo -3.19 -1.02 -0.05", "Mo 3.19 -1.02 -0.05", "Mo 1.66 -3.84 0.01", "Mo -1.66 -3.84 0.01"]}, {"charge": -2, "method": "HSE06", "net_spin_μB": 0, "structure": "One Sn lies 0.07 Å along the normal and 0.32 Å sideways from a site of Mo, with 5 S at 2.56 (×3), 2.58 and 2.60 Å and 4 Mo at 2.91 (×2) and 3.21 (×2) Å. A site of S is empty, and around it Mo–Mo is 3.09 Å, against 3.15 Å in the perfect sheet. The two sites are 2.39 Å apart.", "Bader_charges_e": ["Sn +1.24"], "one_electron_levels_in_the_gap_eV": {"HSE06": ["0.17: filled, 48% on S, 46% on Mo, 7% on Sn", "0.40: filled, 51% on Mo, 46% on S", "0.71: filled, 57% on Mo, 40% on S", "0.88: filled, 65% on Mo, 30% on S, 5% on Sn", "2.18: empty, 75% on Mo, 23% on S"], "r²SCAN+rVV10 with spin–orbit coupling": ["0.15 (×2): filled", "0.40 (×2): filled", "0.67 (×2): filled", "0.83 (×2): filled", "1.63 (×2): empty"]}, "charge_correction_eV": 3.06, "nearest_atoms": ["Sn 0.00 -0.75 0.00", "S 1.61 -2.01 1.54", "S -1.61 -2.01 1.54", "S -1.59 -2.04 -1.56", "S 1.59 -2.04 -1.56", "Mo 1.54 1.71 -0.19", "Mo -1.54 1.71 -0.19", "S 0.00 0.98 -1.94", "S 3.04 0.78 1.45", "S -3.04 0.78 1.45", "S -1.52 3.42 1.45", "S 1.52 3.42 1.45", "Mo 3.19 -1.04 -0.05", "Mo -3.19 -1.04 -0.05", "Mo -1.63 -3.87 0.01", "Mo 1.63 -3.87 0.01"], "next_states_found": [{"higher_by_eV": {"HSE06": 0.38}, "net_spin_μB": 2, "structure": "One Sn lies 0.44 Å along the normal and 0.55 Å sideways from a site of Mo, with 4 S at 2.54 (×2), 2.57 and 2.70 Å and 4 Mo at 2.79, 2.89, 3.11 and 3.42 Å. From it, that site's other neighbours are 1 S at 3.08 Å. A site of S is empty, and around it Mo–Mo is 3.25 Å, against 3.15 Å in the perfect sheet. The two sites are 2.39 Å apart. The sheet bends by 0.1 Å across the cell."}]}], "lowest_neutral_shapes_of_the_search": [{"method": "r²SCAN+rVV10, roughly, in the small cell", "above_the_lowest_eV": 0.0, "net_spin_μB": 2, "structure": "One Sn lies 0.14 Å along the normal and 0.31 Å sideways from a site of Mo, with 5 S at 2.57, 2.59 (×2), 2.63 and 2.65 Å and 6 Mo at 2.94, 2.96, 3.21, 3.25 and 3.50 (×2) Å. A site of S is empty, and around it Mo–Mo is 3.10 Å, against 3.17 Å in the perfect sheet. The two sites are 2.40 Å apart."}, {"method": "r²SCAN+rVV10, roughly, in the small cell", "above_the_lowest_eV": 0.01, "net_spin_μB": 0, "structure": "One Sn lies 0.43 Å along the normal and 0.44 Å sideways from a site of Mo, with 4 S at 2.51 (×2), 2.57 and 2.76 Å and 4 Mo at 2.86, 3.01, 3.08 and 3.44 Å. From it, that site's other neighbours are 1 S at 3.05 Å. A site of S is empty, and around it Mo–Mo is 3.13 Å, against 3.17 Å in the perfect sheet. The two sites are 2.40 Å apart."}, {"method": "r²SCAN+rVV10, roughly, in the small cell", "above_the_lowest_eV": 1.09, "net_spin_μB": 0, "structure": "One S lies 1.42 Å from the sheet's middle plane, in a hollow, with 1 Sn at 2.43 Å and 2 Mo at 2.58 Å. One Sn lies 0.39 Å along the normal and 0.28 Å sideways from a site of Mo, with 5 S at 2.38, 2.43, 2.46 (×2) and 2.56 Å and 6 Mo at 3.06 (×2), 3.23 (×2) and 3.51 (×2) Å. A site of S is empty, and around it Mo–Mo is 3.33 Å, against 3.17 Å in the perfect sheet. A site of S is empty, and around it Mo–Mo is 3.33 Å, against 3.17 Å in the perfect sheet."}], "run_times": ["r²SCAN+rVV10 single point in our DFT code (48 atoms): 16 s on 4 vCPUs (AMD EPYC).", "r²SCAN+rVV10 rough relaxations of the search, up to eight in turn, in our DFT code, 21 runs (47 atoms): 54 to 1,026 s each on 4 vCPUs (AMD EPYC, Intel Xeon).", "relaxations with a learned potential, and not DFT (47 atoms): 8 s on one shared H100.", "relaxations with the learned potential PET-MAD, and not DFT (47 atoms): 428 s on 16 vCPUs (AMD EPYC).", "r²SCAN+rVV10 single point in our DFT code, 6 runs (107 to 108 atoms): 25 to 285 s each on 16 vCPUs (AMD EPYC, Intel Xeon).", "r²SCAN+rVV10 relaxation in our DFT code, 16 runs (107 atoms): 54 to 396 s each on 16 vCPUs (AMD EPYC, Intel Xeon).", "HSE06 single point in our DFT code (108 atoms): 13 s on one H200.", "HSE06 relaxation in our DFT code, 9 runs (107 atoms): 12 to 28 s each on one H100.", "HSE06 search for a lower electronic state in our DFT code, 4 runs (107 atoms): 32 to 41 s each on one H100.", "r²SCAN+rVV10 search for a lower electronic state in our DFT code, 5 runs (107 atoms): 207 to 1,543 s each on 16 vCPUs (AMD EPYC, Intel Xeon).", "screened hybrid single point in our DFT code (108 atoms): 22 s on one H200.", "screened hybrid single point with a search for a lower electronic state in our DFT code, 4 runs (107 atoms): 33 to 77 s each on one H100.", "rev-vdW-DF2 single point in our DFT code (108 atoms): 21 s on 16 vCPUs (AMD EPYC).", "rev-vdW-DF2 relaxation with a search for a lower electronic state in our DFT code, 4 runs (107 atoms): 63 to 657 s each on 16 vCPUs (AMD EPYC, Intel Xeon).", "r²SCAN+rVV10 spin–orbit single point in our DFT code (108 atoms): 10 s on one H200.", "r²SCAN+rVV10 spin–orbit single point with a search for a lower electronic state in our DFT code, 4 runs (107 atoms): 16 to 45 s each on one H100."]}